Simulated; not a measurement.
{"formula": "TiOBr", "space_group": "Pmmn", "property": "surface energy and band edges", "of": {"face": "(0 0 1)", "termination": "Br, with Ti at 1.86 Å beneath it as cut"}, "method": {"name": "r²SCAN+U+rVV10 (U = 1.4 eV on Ti) on a slab, with HSE06 for the band edges that are marked so", "program": "dft", "known_error": "Magnets with a gap are untested, and on ten faces of other crystals ionisation energies were on average 0.8 eV too low in r²SCAN and 0.4 eV off in HSE06, and up to 1.7 and 1.1 too low. No slab in those tests had a U."}, "notes": ["The slab was started in the crystal's magnetic order, and no other was tried at the face.", "Layers, chains or molecules can stay where the learned potential left them, with forces under the limit, so the outer atoms' moves are unsure.", "The moments are sizes, for each element's outermost atoms, however deep those lie. Each is within a sphere whose radius is about 0.4 of its atom's shortest bond, so a change in that bond at the face changes the value by that alone.", "The cut breaks no bond between nearest neighbours.", "In the slab's middle, the orbitals that have a U started from the crystal's own filling. Near its faces they went on from a thinner slab's, which had started from that too. The free atoms were slightly shaken. The outer ions' other fillings weren't searched, and one may lie lower.", "The slab is bare and stoichiometric. A learned potential (PET-OMat) chose its cut and starting positions, from which r²SCAN+U+rVV10 relaxed it, with its middle held. A reconstruction may have been missed.", "The remaining notes are on the crystal's structure and ground state.", "r²SCAN+U+rVV10 can choose the wrong magnetic order, or give one to a crystal that really has none.", "A U can give moments to a compound with one d electron that really has none, as it does the metal SrVO₃, and VO₂, whose ions really pair."], "caution": "Some of these results are doubtful; see the notes after them.", "values": {"surface_energy_J_per_m2": 0.13, "cleavage_energy_meV_per_A2": 15.6, "ionisation_energy_eV": 5.9, "electron_affinity_eV": 4.61, "ionisation_energy_hse06_eV": 6.35, "electron_affinity_hse06_eV": 4.14, "gap_at_face_eV": 1.3, "tensile_surface_stress_averaged_over_directions_N_per_m": 0.0, "outer_atoms_move_out_from_slab_middle_A": {"Br": 0.01}, "moment_within_spheres_of_topmost_atoms_μB": {"Ti": 0.68}, "their_moment_within_spheres_in_the_crystal_μB": {"Ti": 0.68}}, "structure": {"origin_choice": 2, "cell": {"a": 3.522, "b": 3.777, "c": 8.505}, "sites": [["Ti", "2a", 0.25, 0.25, 0.1106], ["O", "2b", 0.25, 0.75, 0.0495], ["Br", "2b", 0.25, 0.75, 0.6706]], "relaxed_in": "r²SCAN+U+rVV10 (U = 1.4 eV on Ti)", "starting_structure": "a measured one from the Crystallography Open Database", "slab": {"atoms": 36, "thickness_A": 25.5, "surface_cell": {"a": 3.78, "b": 7.04, "gamma": 90.0}}}, "ground_state": {"method": "r²SCAN+U+rVV10", "program": "dft", "energy_above_hull_meV_per_atom": 0, "magnetic_order": "antiferromagnetic"}, "notes_on_the_results": {"notes": ["In HSE06 the crystal and the slab may have their open shells in different states, so its band edges are less sure."]}, "run_times": {"this_property": ["The learned potential PET-OMat, first guess at the structure, which DFT may not use (12 atoms): 10 s on 4 vCPUs (AMD EPYC).", "The learned potential PET-OMat, screening and relaxations of candidate slabs (at most 96 atoms, 12 faces): 3.1 min on 16 vCPUs (Intel Xeon).", "r²SCAN+U+rVV10 relaxation in a fixed cell, 3 runs (spin-polarised): from 83 s (24 atoms, 15 k-points, cell with vacuum, 9 steps) to 3.5 min (36 atoms, 15 k-points, cell with vacuum, 7 steps) on 16 vCPUs (Intel Xeon), summing to 6.5 min.", "r²SCAN+U+rVV10 single point (12 atoms, 54 k-points, spin-polarised): 13 s on 4 vCPUs (Intel Xeon).", "r²SCAN+U+rVV10 single point, 3 runs (spin-polarised, cell with vacuum): from 9 s (24 atoms, 8 k-points) to 40 s (36 atoms, 18 k-points) on 16 vCPUs (Intel Xeon), summing to 71 s.", "r²SCAN+U+rVV10 single point with band energies (36 atoms, 18 k-points, bands at 35 k-points, spin-polarised, cell with vacuum): 4.7 min on 16 vCPUs (Intel Xeon).", "r²SCAN+U+rVV10 single point with band energies (12 atoms, 36 k-points, bands at 1 k-point, spin-polarised): 12 s on 4 vCPUs (Intel Xeon).", "HSE06 single point with band energies (12 atoms, 36 k-points, bands at 3 k-points, spin-polarised): 31 s on 16 vCPUs (AMD EPYC).", "HSE06 single point (24 atoms, 8 k-points, spin-polarised, cell with vacuum): 31 min on 16 vCPUs (Intel Xeon).", "Together these used 12 vCPU-hours."]}}